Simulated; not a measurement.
{"formula": "CrPd9Cu2", "space_group": "P4/mmm", "property": "altermagnetism and spin splitting", "method": {"name": "r²SCAN", "program": "dft", "known_error": "Its classing of a given order agreed with a second analysis for all 137 antiferromagnets in our tests, so it is as sure as the calculated order and structure."}, "notes": ["In the calculated order, spins are opposed in all of the Cr–Cr pairs at 3.86 Å and in none at 5.46 Å. The real crystal's pattern can be another.", "The remaining notes are on the crystal's structure and ground state.", "r²SCAN puts the magnetic metals Cr, Fe and Co too low in energy beside many of their compounds, so one that has been made can seem unstable, most of all where that element is among its competing phases.", "r²SCAN can give a metal moments that are too large, or that the real one lacks, and can choose the wrong order."], "values": {"is_altermagnet": false, "largest_spin_moment_within_a_sphere_μB": 3.33}, "structure": {"cell": {"a": 3.86, "c": 11.546}, "sites": [["Cr", "1a", 0, 0, 0], ["Pd", "1c", 0.5, 0.5, 0], ["Pd", "2e", 0, 0.5, 0.5], ["Pd", "2h", 0.5, 0.5, 0.3345], ["Pd", "4i", 0, 0.5, 0.1688], ["Cu", "2g", 0, 0, 0.3357]], "relaxed_in": "r²SCAN", "starting_structure": "a calculated one from the Alexandria database"}, "ground_state": {"method": "r²SCAN", "program": "dft", "energy_above_hull_meV_per_atom": 9, "magnetic_order": "antiferromagnetic"}, "notes_on_the_results": {"notes": ["It isn't an altermagnet, since a translation takes one spin's atoms to the other's, which makes the two spins' bands the same at every k-point. None of the orders that were searched is one."]}}